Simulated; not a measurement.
{"formula": "SrCaMg2F8", "space_group": "I-4", "property": "point defect", "of": {"defect": "Li on Sr's site"}, "method": {"name": "r²SCAN supercell at one k-point, searched from several starting structures in PBEsol, corrected for its size, and set against HSE06's band edges", "program": "VASP 6.6.1, with our DFT code for the band edges and the permittivity, and pydefect 0.10.1 for the correction", "known_error": "Twenty-four acceptors' levels were 0.26 eV from measured ones on average, and mostly too deep; formation energies were 0.5 eV off for Schottky and Frenkel pairs, nearly all in halides, and a like calculation of neutral oxygen vacancies was 0.8 eV off."}, "notes": ["Charges from +1 to −1 were calculated, in a supercell of 60 atoms whose images lie 10.1 Å apart. There, at one mean-value k-point, away from Γ, VASP relaxed nine defect structures with PBEsol, and then, with r²SCAN, the best at each charge that the defect held. A relaxation stops, often at its first step in the second functional, once it is predicted to gain under 4 meV more in the first or 8 meV in the second, and that gain is counted. One that runs out of steps may have up to 50 meV left. The size correction (after Kumagai and Oba) uses a static permittivity of 10.6 to 13.9 by axis.", "Only the nearest neighbours are listed, so longer bonds may be left out.", "The remaining notes are on the crystal's structure and ground state.", "The gap of a halide in r²SCAN is typically 25 to 35% too narrow, by our tests."], "caution": "Some of these results are doubtful; see the notes after them.", "structure": {"cell": {"a": 5.33, "c": 11.206}, "sites": [["Sr", "2a", 0, 0, 0], ["Ca", "2c", 0, 0.5, 0.25], ["Mg", "2b", 0, 0, 0.5], ["Mg", "2d", 0, 0.5, 0.75], ["F", "8g", 0.165, 0.252, 0.4089], ["F", "8g", 0.1827, 0.749, 0.8346]], "relaxed_in": "r²SCAN", "starting_structure": "a calculated one from the Alexandria database"}, "values": {"stable_charges": null, "transition_levels": null, "formation_energy_with_fermi_level_at_valence_band_top_eV": null, "formation_energy_with_fermi_level_in_mid_gap_eV": null}, "ground_state": {"method": "r²SCAN", "program": "our DFT code", "energy_above_hull_meV_per_atom": 67, "magnetic_order": "none"}, "notes_on_the_results": {"notes": ["The band edges are HSE06's, by our DFT code, 9.2 eV apart. Aligned by the mean electrostatic potential, HSE06's valence-band top lies 1.07 eV below r²SCAN's, and its conduction-band bottom 0.33 eV above r²SCAN's, whose gap is 7.75 eV with the supercell's settings. Unless it is said below, a deep level stays put while those edges move, so its depth changes by that edge's shift.", "The defect's levels aren't settled, since at a charge of +1 and 0 the whole cell rearranged. Started from the same rearrangement, the perfect supercell gains nothing that matters in PBEsol, so the rearrangement is the defect's own, and reaches too far for this cell.", "The study goes on without counting those runs of the defect, so none of the numbers below is settled. That leaves no calculated state at a charge of +1, though one there may be stable. It may lie far lower, so any formation energy below may be far too high, and any charge beyond those that were calculated is a guess. As the Fermi level rises through the gap, the defect's charge goes from 0 to −1. (0/−1) lies 2.90 eV above the valence-band top and 6.25 eV below the conduction-band bottom: its hole traps itself on a pair of F that were 2.72 Å apart. That comes from the closed shell's own orbital, counted from the band edge, which avoids the self-interaction that spreads such a carrier. This level moves with that edge, so HSE06's shift is no part of its depth.", "At a charge of −1, it has 4 F at 1.90 to 2.43 Å, where Sr had 8 F at 2.44 to 2.49 Å (of which 4 F are now 2.82 to 3.28 Å away), and lies 0.8 Å off the site. At a charge of 0 the defect has the trapped hole. It is shared by two F, which close from 2.72 to 2.01 Å and hold 66% and 30% of its orbital.", "Formation energy, not settled: −0.97 eV with the Fermi level in mid-gap (0.71 eV at the valence-band top and −5.54 eV at the conduction-band bottom), under the conditions of growth that favour the defect most, with chemical potentials, counted from the elements at 0 K, of −5.25 eV for Li and −10.54 eV for Sr, in equilibrium with F₂ gas at 1000 K and 1 bar, solid SrF₂ from the Materials Project and solid LiF from the Materials Project. Where the energy is below zero, the defect would form until it had moved the Fermi level. These energies put the crystal 67 meV per atom above its competing phases of other formulas, so it is taken as level with them, which narrows the chemical potentials' range or fixes them.", "At a charge of 0 the defect can capture an electron from the conduction-band bottom, which frees 6.25 eV. Its luminescence isn't settled, since its levels aren't, so these numbers are only for information. The atoms then move, by 12.3 amu^½ Å in mass-weighted distance, and give 3.46 eV to phonons, so the emission peaks at 2.79 eV. Of that relaxation, 0.90 eV is the correction for the cell's size, mostly for the ions' polarisation beyond it. The motion and its forces are only those within the cell. By the forces that set off that motion, the phonons' mean energy is 47 meV, and so the Huang–Rhys factor is 74. That makes the band 0.95 eV wide at half its height in the cold, and 1.12 eV at 300 K. The two states' parabolas cross 0.56 eV up, which is the classical barrier to capture without light. Any error in HSE06's gap passes into these energies.", "At a charge of +1 and 0 at least one starting structure didn't settle, or rearranged the whole cell, and is left out.", "These further numbers aren't settled. A state at a charge of +1 isn't counted, since the whole cell rearranged. If it is counted, then by r²SCAN's own states, at +1 and −1, without the trapped one, (+1/−1) lies 1.43 eV above the valence-band top."]}, "run_times": {"this_property": ["Our DFT code, r²SCAN single point (12 atoms, 75 k-points): 9 s on 4 vCPUs (Intel Xeon).", "Our DFT code, HSE06 single point with band energies (12 atoms, 32 k-points, bands at 1 k-point): 19 s on 16 vCPUs (AMD EPYC).", "Our DFT code, r²SCAN single point with band energies (12 atoms, 128 k-points, bands at 4 k-points): 15 s on 4 vCPUs (Intel Xeon).", "Our DFT code, r²SCAN DFPT Γ-point phonons, permittivity and Born charges with their ground state (12 atoms, 75 k-points, further k-points of its own for the field's response): 37 s on 16 vCPUs (Intel Xeon).", "pydefect, finite-size charge corrections, 19 runs: 1 to 4 s each on 4 vCPUs (AMD EPYC), summing to 44 s.", "Its runs, timed or not, include those on the perfect crystal, and any on an element, but not those behind its hull of competing phases."]}}